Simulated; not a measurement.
{"formula": "CaYCuTeSe2", "space_group": "Cmcm", "property": "spin–orbit splittings at the band edges", "method": {"name": "r²SCAN with spin–orbit coupling", "program": "dft", "known_error": "In our tests on 11 semiconductors with no atom heavier than tellurium, r²SCAN's split-off energies were typically 5% under the measured ones (in Carrier and Wei, arXiv:cond-mat/0403409), while its gaps are usually too narrow, and its spin splittings have had only one test against measurement (Sakano et al., arXiv:1205.3005)."}, "notes": ["The bands, and so the gap, were made self-consistent with spin–orbit coupling, with no atom moved.", "The crystal has an inversion, which with time reversal keeps every level twofold, so no band's spins are split.", "Coordinates of k are in the reciprocal axes of the conventional cell.", "The remaining notes are on the crystal's structure and ground state.", "r²SCAN+rVV10 puts Cu's and Ag's filled d levels too high, so such a compound's gap is typically 0.6 to 1.1 eV too narrow, and can close."], "values": {"r²SCAN_gap_without_the_coupling_eV": 1.01, "r²SCAN_gap_with_the_coupling_eV": 0.94, "valence_top_at": "Γ", "conduction_bottom_at": "zone-boundary point k = (0, 1, 0)", "valence_spin_splitting_meV": 0, "valence_spin_splitting_coefficient_α_eV_Å": 0, "conduction_spin_splitting_meV": 0, "conduction_spin_splitting_coefficient_α_eV_Å": 0}, "structure": {"cell": {"a": 4.034, "b": 13.549, "c": 11.07}, "sites": [["Ca", "4c", 0, 0.2187, 0.25], ["Y", "4a", 0, 0, 0], ["Cu", "4c", 0, 0.5242, 0.25], ["Te", "4c", 0, 0.9013, 0.25], ["Se", "8f", 0, 0.3648, 0.5766]], "relaxed_in": "r²SCAN+rVV10", "starting_structure": "a calculated one from the Open Quantum Materials Database"}, "ground_state": {"method": "r²SCAN+rVV10", "program": "dft", "energy_above_hull_meV_per_atom": 41, "magnetic_order": "none"}, "notes_on_the_results": {"notes": ["Without the coupling, neither edge is a threefold level that lies clear of the other bands, so no split-off energy is given."]}, "run_times": {"this_property": ["r²SCAN single point, 2 runs (12 atoms): 12 s (40 k-points) and 36 s (144 k-points) on 4 vCPUs (AMD EPYC).", "r²SCAN single point with band energies, 2 runs (12 atoms, 40 k-points): 16 s (bands at 4 k-points) and 27 s (bands at 52 k-points) on 4 vCPUs (AMD EPYC).", "r²SCAN+SOC single point with band energies (12 atoms, 40 k-points, with a search for the band edges over many further k-points): 21 s on 16 vCPUs (AMD EPYC).", "Together these used 12 vCPU-minutes."]}}